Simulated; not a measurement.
{"formula": "CdAlSbS", "space_group": "R3m", "property": "relaxed structure and formation energy", "method": {"name": "r²SCAN+rVV10", "program": "dft", "known_error": "On compounds with a large volume per atom in our tests, it missed measured formation enthalpies by 0.06 eV per atom and volumes by 1.7% on average. Its competing phases and elements may have used one too. Put on one zero, their energies agreed within 0.13 meV per atom in nine of ten, but about one magnetic run in fifty ended in another state."}, "notes": ["A learned potential took the relaxation's first steps, and DFT finished it. No distortion of lower symmetry was looked for, except any that an order of spins or orbitals brings, so the crystal may be unstable against one.", "The values with spin–orbit coupling rest on a further run, with no atom moved. All the others leave it out.", "The hull is built from a list of measured and predicted phases of these elements, in the same method. Most of those were relaxed by a learned potential and then loosely by DFT, which in a few left the potential's cell as it was.", "The formation energy is relative to hcp Cd, fcc Al, rhombohedral Sb and orthorhombic S₈.", "Our list of phases has no other structure of this formula, so none was compared.", "Without spin–orbit coupling, a narrow gap in r²SCAN+rVV10 of a compound of Sb, Te, Hg or Tl can be too wide as well as too narrow.", "With spin–orbit coupling a gap in r²SCAN+rVV10 is usually too narrow, so it needn't be nearer the real one than the gap without."], "caution": "Some of these results are doubtful; see the notes after them.", "values": {"formation_energy_eV_per_atom": -0.556, "energy_above_hull_meV_per_atom": 36, "cohesive_energy_eV_per_atom": 3.29, "band_gap_eV": 0.64, "gap_is_direct": true, "least_direct_gap_eV": 0.64, "density_g_per_cm3": 4.51, "volume_Å3_per_atom": 27.0, "magnetic_order": "none", "formation_energy_with_spin_orbit_eV_per_atom": -0.555, "band_gap_with_spin_orbit_eV": 0.44, "least_direct_gap_with_spin_orbit_eV": 0.44, "dimensions_of_bonding": 3, "is_polar": true, "nearest_neighbours_Å": {"Al–S": 2.29, "Al–Sb": 2.62, "Cd–S": 2.62}, "neighbours": {"Cd": "3 S at 2.62 Å and 1 Sb at 2.76 Å [CdS₃Sb tetrahedron]", "Al": "1 S at 2.29 Å and 3 Sb at 2.62 Å [AlSSb₃ tetrahedron]", "Sb": "3 Al at 2.62 Å and 1 Cd at 2.76 Å", "S": "1 Al at 2.29 Å and 3 Cd at 2.62 Å [SAlCd₃ tetrahedron]"}, "lowest_mixture_of_other_formulas": [{"formula": "Al2S3", "space_group": "I4_1/amd", "share_of_atoms": 0.417, "formation_energy_eV_per_atom": -1.26, "structure_is_from": "the Materials Project"}, {"formula": "CdSb", "space_group": "Pbca", "share_of_atoms": 0.333, "formation_energy_eV_per_atom": -0.082, "structure_is_from": "the Materials Project"}, {"formula": "AlSb", "space_group": "F-43m", "share_of_atoms": 0.167, "formation_energy_eV_per_atom": -0.238, "structure_is_from": "the Materials Project"}, {"formula": "Cd", "share_of_atoms": 0.083}], "energy_above_that_mixture_meV_per_atom": 36}, "structure": {"cell": {"a": 4.267, "c": 20.548}, "sites": [["Cd", "3a", 0, 0, 0], ["Al", "3a", 0, 0, 0.4883], ["Sb", "3a", 0, 0, 0.8657], ["S", "3a", 0, 0, 0.3769]], "relaxed_in": "r²SCAN+rVV10", "before_relaxation": {"source": "a calculated one, made by putting other elements into a structure from the Materials Project or the Crystallography Open Database and relaxing it with the learned potential PET-OMat", "space_group": "R3m", "cell": {"a": 4.326, "c": 20.825}, "sites": [["Cd", "3a", 0, 0, 0], ["Al", "3a", 0, 0, 0.4881], ["Sb", "3a", 0, 0, 0.8654], ["S", "3a", 0, 0, 0.3777]]}}, "notes_on_the_results": {"notes": ["With a gap as narrow as this crystal's, r²SCAN+rVV10 can put the wrong valley lowest, as it does in Ge.", "Through its 3 S, Cd shares corners with 6 Cd (Cd–S–Cd 109°). That count leaves out Al and Sb.", "No moments survive from a start with parallel spins.", "The band gap is direct, at Γ."]}, "run_times": {"relaxation_and_ground_state": ["The learned potential PET-MAD, first guess at the structure, which DFT may not use (4 atoms): 8 s on 4 vCPUs (AMD EPYC).", "r²SCAN+rVV10 single point, 3 runs (4 atoms): from 5 s (108 k-points) to 8 s (108 k-points, spin-polarised) on 4 vCPUs (AMD EPYC), summing to 20 s.", "r²SCAN+rVV10 relaxation (4 atoms, 196 k-points, 5 steps): 9 s on 4 vCPUs (AMD EPYC).", "r²SCAN+rVV10 single point with band energies, 5 runs (4 atoms, 242 k-points): from 6 s (bands at 19 k-points) to 13 s (bands at 150 k-points) on 4 vCPUs (AMD EPYC), summing to 40 s.", "r²SCAN+rVV10+SOC single point with band energies (4 atoms, 108 k-points, bands at 7 k-points): 10 s on 4 vCPUs (AMD EPYC).", "r²SCAN+rVV10+SOC single point with band energies (4 atoms, 108 k-points, with a search for the band edges over many further k-points): 6 s on 16 vCPUs (AMD EPYC).", "Together these used 7.4 vCPU-minutes."]}}